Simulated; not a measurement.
{"step": "RhF6* + AlH2* → RhF5* + AlH2F*", "face": "Rh(111)", "about": "Part of a network of reactions for the thermal atomic layer deposition of Rh on itself. The slab was cut from the crystal at rev-vdW-DF2's lattice (a = 3.811 Å), and is 6.6 Å thick, with its lowest 50% of atoms held. In rev-vdW-DF2's tests of this slab with Cl, CO and an adatom, a finer k-mesh than the energies' moved an energy of adsorption by up to 0.01 eV (0.6%), a wider cell (where the site was the same) by 0.04 eV (2.1%), and more held layers by 0.06 eV (3.0%), where the percentages are of those energies' mean size. The clean slab has no moment in rev-vdW-DF2, but r²SCAN+rVV10 has a magnetic state that is 3 meV an atom lower, which isn't used.", "method": "Plane-wave PAW DFT in our DFT code. rev-vdW-DF2 made the structures and vibrations, from starts that learned potentials proposed, and r²SCAN+rVV10, optB88-vdW and RPBE are single points on those structures. optB88-vdW is close kin to rev-vdW-DF2, so their agreement shows little, and RPBE has no dispersion, so it binds large fragments too weakly. A star marks what is adsorbed. Each fragment is alone in its cell on a clean face, where a film that grows is crowded and rough. Energies are electronic, with no zero-point energy unless they say so. The slab is Rh64, with its lowest 32 atoms held, in a cell of 1.01 nm² by 25 Å, with a dipole correction. Its k-mesh is 2×2 shifted for structures and 3×3 shifted for energies, which are extrapolated from a Gaussian smearing of 0.2 eV. Each energy had a search for lower electronic states. rev-vdW-DF2's also tested for a magnet, and the other methods have spin only where it found one. Reactants and products are each at their lowest found, and apart, from runs that aren't among those timed here. For a metal complex that any cycle doses, a whole silane, H2, O2, O3 and N2O, that is only among the forms in which it lands from the gas.", "search": "The learned potential PET-MAD began 36 scans and 80 guesses with the bonds half made, and refined the lowest.", "known_errors": ["Against 9 binding energies of H, O and small molecules on Ru, Rh and Ir, derived from measurements, the mean absolute error was 0.33 eV (29% of the mean size) in rev-vdW-DF2, 0.49 (43%) in r²SCAN+rVV10, 0.33 (29%) in optB88-vdW and 0.29 (25%) in RPBE. In rev-vdW-DF2, all of them were too strong. RPBE's error is mostly that of NH₃ and two alkanes, which it binds too weakly or not at all. In rev-vdW-DF2, 7 differences between them of over 0.2 eV (0.61 on average) were 25% off, and 100% had the right sign. So rev-vdW-DF2 missed our pass mark (0.2 eV and 25%, with differences under 50% off and 85% right in sign). Trends between faces are barely tested. No measured case had a halogen, a precursor or a large ligand, or was on Mo or a compound.", "In all 26 whole reactions that were checked against tabulated enthalpies (of metal halides, carbonyls and RuO₄), all four methods put the way from the gaseous precursor to the film too far uphill, by a mean 1.6 to 1.9 eV a molecule (47% to 57% of the mean size). Their spread doesn't show this error, and how it's shared among the steps is unknown.", "A random 162 steps were searched again on PET-MAD alone, about three times as hard and from another seed. In rev-vdW-DF2 its top was over 0.1 eV lower (about 14% of a typical barrier) in 24, and that much higher in 11. Only 10 of the lower ones were converged saddles that lead to the products, and those were at most 0.5 eV lower.", "As a test of the program alone, VASP made r²SCAN+rVV10 single points on the same structures for 1099 steps of smaller fragments without spin. Its barriers differed from our DFT code's by a mean 0.004 eV (0.6% of their mean size), and by at most 0.03."], "outcome": "Its barrier is unknown, which doesn't show that the step is slow. The search with the potential found no path from these reactants to these products.", "reaction_energy_eV": {"rev-vdW-DF2": -3.43, "r²SCAN+rVV10": -3.89, "optB88-vdW": -3.35, "RPBE": -3.03, "range": "0.86 eV, 25% of their mean size (0.54 eV without RPBE)", "signs": "agree"}, "notes": ["RhF6* is taken as it lands from the gas, with no full bond from its Rh to the slab. A form with one may be much lower, and may be the one in which it lands on another face."], "doubts": ["Some of these results are doubtful; see the notes after them."], "notes_on_the_results": {"doubts": ["RhF6* has a moment, but r²SCAN+rVV10 would make the whole slab a magnet. So that method ran without spin, and its energy includes rev-vdW-DF2's change with spin, of -0.07 eV.", "AlH2* is 0.18 eV higher in rev-vdW-DF2 in the lowest pose found with no bond past the usual limit.", "AlH2F* is 1.18 eV higher in rev-vdW-DF2 in the lowest pose found with no bond past the usual limit."]}, "run_times": ["a search for a fragment's poses with the learned potential PET-MAD (71 atoms): 843 s on 16 vCPUs (AMD EPYC).", "a search for a step's saddles with the learned potential PET-MAD (74 atoms): 3,062 s on 16 vCPUs (Intel Xeon)."]}